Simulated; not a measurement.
{"formula": "Sc3TiP4", "space_group": "Cmmm", "property": "optical response and colour of a metal", "method": {"name": "r²SCAN", "program": "dft", "known_error": "In our tests on 21 metals, its reflectance near 633 nm missed the measured one by 4 percentage points in the median, but by 19 to 28 in copper, TiN and AuAl₂, and in an earlier test by 38 in VN."}, "notes": ["The spectrum is that of independent particles, without local fields or spin–orbit coupling. The free electrons' damping isn't calculated, but taken as 0.1 eV. The transitions between bands are smeared by 0.1 eV, and their lifetimes, which would smooth peaks and dips, are left out.", "A reflectance is a flat surface's at normal incidence, and the colour is that of its mirror reflection in daylight. They and ε are means over polarisations. The film is free-standing and has that mean ε, and the sunlight is AM1.5G. The sphere is far smaller than the wavelength, and a value for a range is a mean over photon energy.", "The lowest plasmon is taken as the first energy at which ε₁ rises through zero with an ε₂ under 2, or under 5 if that zero is sharp. The strongest peak of energy loss can lie far higher. Over 8 eV ε₁ often grazes zero, so the plasmon can be many eV wide, and another zero could have counted. Its energy hasn't been tested against measurement."], "structure": {"cell": {"a": 7.405, "b": 10.439, "c": 3.688}, "sites": [["Sc", "2a", 0, 0, 0], ["Sc", "4f", 0.25, 0.25, 0.5], ["Ti", "2b", 0.5, 0, 0], ["P", "4h", 0.2603, 0, 0.5], ["P", "4i", 0, 0.2553, 0]], "relaxed_in": "r²SCAN", "starting_structure": "a calculated one from the Alexandria database"}, "values": {"unscreened_plasma_energy_of_free_electrons_eV": 3.91, "least_unscreened_plasma_energy_over_polarisations_eV": 3.75, "polarisation_of_plasmon_and_onset": "none, as they are those of the mean ε", "lowest_plasmon_eV": 18.19, "interband_onset_eV": null, "reflectance_percent": {"450 nm": 41, "550 nm": 43, "633 nm": 41, "650 nm": 40}, "permittivity_at_633_nm": {"ε1": 8.5, "ε2": 13}, "interband_ε2": {"0.5 eV": 9.2, "0.75 eV": 11, "1 eV": 11, "1.25 eV": 11, "1.5 eV": 12, "2 eV": 13, "3 eV": 12, "5 eV": 8.9}, "colour_CIELAB": {"L*": 71, "a*": -3, "b*": 1, "C*": 3}, "sunlight_absorbed_by_an_opaque_piece_percent": 56, "daylight_through_a_10_nm_film_percent": 30, "width_of_hyperbolic_range_eV": 0.0, "absorption_of_a_small_sphere_in_water_um2_per_um3": {"400 to 700 nm": 13, "700 to 1350 nm": 7.4}, "mean_interband_ε2_from_800_to_2500_nm": 11}, "ground_state": {"method": "r²SCAN", "program": "dft", "energy_above_hull_meV_per_atom": 32, "magnetic_order": "none"}, "notes_on_the_results": {"notes": ["The free electrons' plasma energy is 3.91 eV (3.8 along a, 4.0 along b and 4.0 along c). The mean ε₁ first rises through zero at 0.95 eV, but with an ε₂ of 13 that is too damped to count as a plasmon. The lowest zero that is sharp, or has little loss, is the plasmon at 18.19 eV.", "Up to 8 eV, the mean ε₂ of the transitions between bands has a local peak of 15 at 2.3 eV. It is already over 1 at 0.3 eV, the lowest energy that is looked at, so no onset is given. A clear window, in which it stays under 1 just above the plasmon, is looked for only where the plasmon lies under 5 eV.", "The absorption of a small sphere of it in water has no strong, clear peak between 0.5 and 5 eV, but rises to 51 μm² per μm³ by 5 eV. The sphere's plasmon needs ε₁ near −3.5 and a small ε₂.", "From 7.08 eV to 7.42 eV, ε₁ is negative for one polarisation and positive for another, and that is the widest of several such stretches. But to count as hyperbolic it has to be larger in size than ε₂ in both, and no such range is 0.05 eV wide. Within that stretch it comes nearest at 7.33 eV, where ε is 0.16 + 5.0i along a, −0.30 + 5.4i along b and 0.27 + 5.0i along c."]}, "run_times": {"this_property": ["r²SCAN single point with independent-particle optics (8 atoms, 432 k-points, 216-point k-mesh for the optics, 97 bands, k·p interpolation between the k-points): 54 s on 4 vCPUs (AMD EPYC)."]}}